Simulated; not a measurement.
{"formula": "Cr3Ga", "space_group": "Pm-3n", "property": "relaxed structure and ground state", "method": {"name": "AM05", "program": "VASP 6.6.1", "in_general": "The crystal is relaxed with density functional theory in VASP, a plane-wave PAW code, using AM05, a GGA functional, with spin. DFT starts from a learned potential's guess (PET-MAD or PET-OMat) where that lies near the starting structure, and from the starting structure too where the guess goes far. A few collinear magnetic orders are tried wherever a moment survives, and the relaxation keeps the starting symmetry unless such an order lowers it. All this is at 0 K, for perfectly ordered crystals, without zero-point energy, spin–orbit coupling, a Hubbard U or long-range dispersion forces. VASP gives the energies, forces and stresses, and our own optimiser moves the atoms and the cell, with the stress corrected for the finite cutoff."}, "structure": {"cell": {"a": 4.531}, "sites": [["Cr", "6c", 0.25, 0, 0.5], ["Ga", "2a", 0, 0, 0]], "relaxed_in": "AM05", "starting_structure": "a measured one from the Crystallography Open Database", "before_relaxation": {"space_group": "Pm-3n", "cell": {"a": 4.652}, "sites": [["Cr", "6c", 0.25, 0, 0.5], ["Ga", "2a", 0, 0, 0]]}}, "values": {"volume_Å3_per_atom": 11.63, "density_g_per_cm3": 8.06, "formation_energy_eV_per_atom": -0.095, "band_gap_eV": 0.0, "magnetic_order": "none"}, "measured": ["Measured at an unlisted temperature: a = 4.652 Å (Girgis, Journal of the Less-Common Metals 65, 1, 1979; COD 1524415). The relaxed volume is 7.6% smaller."], "notes_on_the_results": {"notes": ["Relaxed Cr₃Ga: space group Pm-3n, 8 atoms in the primitive cell, 11.63 Å³ per atom, 8.06 g/cm³", "Neighbours: Cr has 10 Cr (2 at 2.27 and 8 at 2.77 Å) and 4 Ga at 2.53 Å. Ga has 12 Cr at 2.53 Å [icosahedron]. The shortest Ga–Ga distance is 3.92 Å.", "Formation energy: −0.095 eV per atom, from bcc Cr (space group Im-3m) and α-Ga (space group Cmce).", "Magnetism: no moments. No lower state came from starting with parallel or opposed spins.", "Band gap (AM05): none, so it is a metal. The density of states at the Fermi level, averaged over about 0.1 eV, is 0.66 per eV per atom."]}, "run_times": {"this_calculation": ["VASP, AM05 single point, 9 runs (8 atoms): from 39 s (500 k-points) to 3.2 min (256 k-points, spin-polarised, light settings) on 16 vCPUs (AMD EPYC), summing to 15 min.", "VASP, AM05 single point, 7 runs (16 atoms, 128 k-points, spin-polarised, light settings): 2.1 to 5.4 min each on 32 vCPUs, summing to 26 min.", "The learned potential PET-OMat, finite-difference Hessian to precondition DFT's relaxation (8 atoms): 9 s on 4 vCPUs (AMD EPYC).", "VASP, AM05 relaxation (8 atoms, 256 k-points, 3 steps): 1.8 min on 16 vCPUs (AMD EPYC).", "VASP, AM05 single point with band energies (8 atoms, 500 k-points, bands at 55 k-points): 70 s on 16 vCPUs (AMD EPYC).", "Together these used 19 vCPU-hours."]}}